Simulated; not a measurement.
{"formula": "Ta5N6", "space_group": "P6_3/mcm", "property": "core-level binding energy in X-ray photoemission", "of": {"line": "N 1s"}, "method": {"name": "HSE06 without the valence electrons' spin–orbit coupling, with a core electron lifted to the Fermi level on one atom in a supercell of 66 atoms, and the valence electrons relaxed (ΔSCF)", "program": "dft", "known_error": "In our tests without moments, this calculation in HSE06 missed 25 measured lines of B to Ti by 0.45 eV on average, mostly on the low side."}, "notes": ["The energies are the calculation's own, with no measured line to set their scale. In the supercell, the DFT code's search for a lower state of the electrons was off. Satellites, vibrations and surfaces are left out."], "structure": {"cell": {"a": 5.185, "c": 10.421}, "sites": [["Ta", "4d", "1/3", "2/3", 0], ["Ta", "6g", 0.3241, 0, 0.25], ["N", "12k", 0.3414, 0, 0.6214]], "relaxed_in": "r²SCAN", "starting_structure": "a measured one from the Crystallography Open Database"}, "values": {"binding_energy_from_the_fermi_level_eV": 397.48, "counted_from": "the Fermi level"}, "ground_state": {"method": "r²SCAN", "program": "dft", "energy_above_hull_meV_per_atom": 18, "magnetic_order": "none"}, "notes_on_the_results": {"notes": ["The same calculation in plain r²SCAN gives 397.83 eV. Part of that difference is the core's own, and alike in all of the element's crystals."]}, "run_times": {"this_property": ["HSE06 single point (22 atoms, 144 k-points): 1.8 min on 16 vCPUs (AMD EPYC).", "HSE06 ΔSCF core-level binding energy from a ground state and a spin-polarised core-hole run (66 atoms, 48 k-points): 64 min on 32 vCPUs (Intel Xeon).", "r²SCAN single point (22 atoms, 144 k-points): 11 s on 4 vCPUs (AMD EPYC).", "r²SCAN ΔSCF core-level binding energy from a ground state and a spin-polarised core-hole run (66 atoms, 48 k-points): 3.6 min on 16 vCPUs (AMD EPYC).", "Together these used 36 vCPU-hours."]}}